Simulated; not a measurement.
{"formula": "La3Au2N", "space_group": "C2/c", "property": "orbital make-up of the electronic states", "method": {"name": "r²SCAN, with Löwdin's projections of the states", "program": "our DFT code", "known_error": "In our tests on 61 crystals, our DFT code and VASP agreed within 0.05 eV on a centre and 1 point on a share nine times in ten, but another choice of orbitals often changes a share by 10 to 60% of itself, and typically moves a centre by 0.1 eV, or by 0.3 for an early metal's d and 0.7 for a metal's p."}, "notes": ["Our DFT code projects the states on free atoms' orbitals, made orthogonal by Löwdin's method, and our own script averages over energy, so counts and shares are approximate.", "A shell's centre is the mean energy of the middle 80% of its filled states, over all its element's atoms, and its marks are the means around their 10% and 90% points. Its count includes its share of the bonds, so a formally empty shell has one too.", "What a shell has below the lowest energy that is counted, as in the 2s bands of N, O and F, is left out, so its count can be short.", "Energies are from the Fermi level, and states are counted down to −12 eV. A shell may have gaps between its marks, so its centre is a mean and needn't be a level. Weight in a distant band can pull a mark far out, and the centre too.", "Densities of states are of both spins, and are converged to about 5%, except beside narrow peaks and in dips. Those at the Fermi level are averaged over about 0.1 eV, so beside a steep edge they take in its tail.", "The rest of the states lies in shells that aren't named, such as most elements' outer s, or in no orbital, as between the atoms. Most metals' empty p shells aren't projected on, so their neighbours' counts and shares take in part of that weight.", "The d shell of La is wide enough to take in part of the neighbours' states, so its weight in the filled states and at the Fermi level can be too high.", "The f shell of La is empty in the free atom, so its count is mixed in from other states, and its weight in the filled states and at the Fermi level depends much on the projection.", "These states are calculated without spin–orbit coupling, which would split Au 5d."], "values": {"filled_shells": {"La 5d": {"electrons_per_atom": 1.9, "centre_eV": -2.47, "lower_mark_eV": -5.1, "upper_mark_eV": -0.3}, "La 4f": {"electrons_per_atom": 0.2, "centre_eV": -2.6, "lower_mark_eV": -4.9, "upper_mark_eV": -0.3}, "Au 5d": {"electrons_per_atom": 9.6, "centre_eV": -4.91, "lower_mark_eV": -5.3, "upper_mark_eV": -4.4}, "N 2p": {"electrons_per_atom": 3.8, "centre_eV": -3.14, "lower_mark_eV": -4.1, "upper_mark_eV": -2.5}}, "states_at_the_fermi_level_per_eV_per_atom": 0.58, "mean_states_per_eV_per_atom_in_ranges_from_the_fermi_level": {"−1.5 to 0 eV": 0.45, "−0.3 to 0 eV": 0.5, "0 to 0.3 eV": 0.67, "0 to 1.5 eV": 0.86}, "shares_at_the_fermi_level_percent": {"La 5d": 65, "La 4f": 7, "Au 5d": 3, "N 2p": 2, "the rest": 22}, "states_at_the_fermi_level_per_eV_per_atom_of_its_element": {"La 5d": 0.76, "La 4f": 0.081, "Au 5d": 0.05, "N 2p": 0.079}}, "structure": {"cell": {"a": 12.037, "b": 7.458, "c": 7.268, "beta": 106.02}, "sites": [["La", "4e", 0, 0.1026, 0.25], ["La", "8f", 0.1364, 0.4336, 0.9835], ["Au", "8f", 0.1744, 0.1728, 0.6418], ["N", "4e", 0, 0.4186, 0.25]], "relaxed_in": "r²SCAN", "starting_structure": "a calculated one from the Alexandria database"}, "ground_state": {"method": "r²SCAN", "program": "our DFT code", "energy_above_hull_meV_per_atom": 76, "magnetic_order": "none"}, "notes_on_the_results": {"notes": ["Within 1.5 eV of the Fermi level the density of states, per eV and atom and averaged over about 0.1 eV, is highest (1.14) at +1.25 eV. Unaveraged, it is under 0.002, as in a gap or a very light band, from about −2.13 to −1.38 eV.", "The remaining notes are on the crystal's structure and ground state.", "Another structure of this formula, one from Alexandria in space group Cmcm, lies 51 meV per atom below the crystal."]}, "run_times": {"this_property": ["Our DFT code, r²SCAN single point with density of states (12 atoms, 180 k-points, 1,210-point k-mesh for the density of states): 66 s on 16 vCPUs (Intel Xeon)."]}}